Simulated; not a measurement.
{"formula": "Tl3Bi2SbTe6", "space_group": "C2/m", "property": "refractive index and optical absorption", "method": {"name": "r²SCAN with spin–orbit coupling, by independent particles, without excitons, local fields or phonons", "program": "dft"}, "notes": ["Optical spectrum by independent particles, in the DFT code with r²SCAN and spin–orbit coupling, on the structure that r²SCAN+rVV10 relaxed, without excitons, local fields or phonons. Each transition is smeared by 0.1 eV, which limits how well an onset is placed.", "The remaining notes are on the crystal's structure and ground state.", "The ground state's two gaps alone don't show whether spin–orbit coupling has inverted the bands.", "Without spin–orbit coupling, the gap in r²SCAN+rVV10 of a compound of Pb, Bi or Po can be far wider than the real one, as it is in PbTe and Bi₂Te₃.", "With spin–orbit coupling a gap in r²SCAN+rVV10 is usually too narrow, unless the bands are inverted, so it needn't be nearer the real one than the gap without."], "caution": "Some of these results are doubtful; see the notes after them.", "structure": {"cell": {"a": 7.783, "b": 13.482, "c": 8.245, "beta": 108.33}, "sites": [["Tl", "2a", 0, 0, 0], ["Tl", "4g", 0, 0.33, 0], ["Bi", "4h", 0, 0.1662, 0.5], ["Sb", "2d", 0, 0.5, 0.5], ["Te", "4i", 0.2478, 0, 0.7259], ["Te", "8j", 0.238, 0.3362, 0.7233]], "relaxed_in": "r²SCAN+rVV10", "starting_structure": "a calculated one from the Alexandria database"}, "values": {"refractive_index_at_589_nm": null, "onset_of_direct_absorption_at_1_per_μm_eV": null}, "ground_state": {"method": "r²SCAN+rVV10", "program": "dft", "energy_above_hull_meV_per_atom": 1, "magnetic_order": "none"}, "notes_on_the_results": {"notes": ["Since the spectrum couldn't be moved to HSE06's gap, none of the figures in these notes is given as a value.", "The coupling has inverted r²SCAN's bands, as their symmetry shows, so the gap has closed and opened again. A shift would move such a gap the wrong way. So the spectrum isn't moved to HSE06's gap. r²SCAN's least direct gap is 0.23 eV with the coupling and 0.42 without, and its band gap 0.14 and 0.42.", "Averaged over polarisations, absorption reaches 1 per μm (10⁴ cm⁻¹) at 0.23 eV, which is 0.09 eV above the band gap of 0.14 eV, and 10 per μm at 0.69 eV. At 589 nm (2.10 eV) it is 102 per μm.", "All polarisations reach 1 per μm together, at 0.23 eV.", "Up to 7 eV, the mean ε₂, smoothed by 0.1 eV, has a peak of 47 at 1.8 eV.", "With the ions held, the mean permittivity is 44.95 in the static limit, for a long-wave index of 6.70 and a birefringence of 0.225. At 589 nm the mean refractive index is 4.27 (4.20 perpendicular to the ab plane, 4.36 along b and 4.26 along a), with a birefringence of 0.163. That photon's energy lies above the direct gap, so the index there is the real part of a complex one, and can change fast with the wavelength. The mean index doesn't rise from 656 nm to 486, where it is 5.26 and 2.52, so it has no Abbe number.", "Sunlight (AM1.5G) offers 69.0 mA/cm² above the band gap of 0.14 eV, of which a film 500 nm thick on a mirror, with no reflection at its front, absorbs 68.9 by direct transitions. With only the radiative loss of a perfect absorber with that gap, the film's efficiency would be 0.4%.", "Without the coupling, by the same functional and shift, absorption would reach 1 per μm at 0.72 eV, which is 0.30 eV above its band gap of 0.42 eV; the spread between polarisations would be 0.25 eV; at 589 nm the absorption would be 116 per μm and the index 6.75; the film's efficiency would be 9.1%."], "on_the_method": {"known_error": "Our tests don't cover a spectrum that fails its checks."}}, "run_times": {"this_property": ["r²SCAN single point, 2 runs (12 atoms): 21 s (3×3×3 k-mesh) and 35 s (100 k-points) on 4 vCPUs (Intel Xeon).", "r²SCAN single point with band energies, 2 runs (12 atoms, 4×4×4 k-mesh): 7 s (bands at 23 k-points) and 12 s (bands at 118 k-points) on 16 vCPUs (AMD EPYC).", "HSE06 single point with band energies (12 atoms, 36 k-points, bands at 4 k-points): 46 s on 32 vCPUs (Intel Xeon).", "r²SCAN+SOC single point with band energies (12 atoms, 36 k-points, with a search for the band edges over many further k-points): 17 s on 16 vCPUs (AMD EPYC).", "r²SCAN+SOC ground state and band symmetries (12 atoms, 4×4×4 k-mesh): 2.0 min on 16 vCPUs (AMD EPYC).", "r²SCAN+SOC single point with independent-particle optics (12 atoms, 80 k-points, 640-point k-mesh for the optics, 322 bands): 8.3 min on 16 vCPUs (AMD EPYC).", "r²SCAN single point with independent-particle optics (12 atoms, 80 k-points, 640-point k-mesh for the optics, 161 bands): 40 s on 16 vCPUs (AMD EPYC).", "r²SCAN single point with independent-particle optics (12 atoms, 100 k-points, 161 bands, k·p interpolation between the k-points): 2.5 min on 4 vCPUs (Intel Xeon).", "Together these used 3.7 vCPU-hours."]}}